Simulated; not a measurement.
{"fragment": "AlHCl", "formula": "AlHCl", "face": "RuAl(110)", "about": "Part of a network of reactions for the thermal atomic layer deposition of RuAl on itself. The slab was cut from the crystal at rev-vdW-DF2's lattice (a = 2.993 Å), and is 6.3 Å thick, with its lowest 50% of atoms held and Al and Ru outermost. In rev-vdW-DF2 its surface energy is 42% above that of the lowest face that was tried, (100), at chemical potentials midway between those of the film's equilibria with its two neighbouring solids. In rev-vdW-DF2's tests of this slab with Cl, CO and an adatom, a finer k-mesh than the energies' moved an energy of adsorption by up to 0.007 eV (0.4%), a wider cell (where the site was the same) by 0.01 eV (0.6%), and more held layers by 0.05 eV (2.7%), where the percentages are of those energies' mean size. The clean slab has no moment in rev-vdW-DF2, but r²SCAN+rVV10 has a magnetic state that is 1 meV an atom lower, which isn't used.", "method": "Plane-wave PAW DFT. rev-vdW-DF2 made the structures and vibrations, from starts that learned potentials proposed, and r²SCAN+rVV10, optB88-vdW and RPBE are single points on those structures. optB88-vdW is close kin to rev-vdW-DF2, so their agreement shows little, and RPBE has no dispersion, so it binds large fragments too weakly. A star marks what is adsorbed. Each fragment is alone in its cell on a clean face, where a film that grows is crowded and rough. Energies are electronic, with no zero-point energy unless they say so. The slab is Al32Ru32, with its lowest 32 atoms held, in a cell of 1.01 nm² by 22.5 Å, with a dipole correction. Its k-mesh is 2×2 shifted for structures and 3×3 for energies, which are extrapolated from a Gaussian smearing of 0.2 eV. Each energy had a search for lower electronic states. rev-vdW-DF2's also tested for a magnet, and the other methods have spin only where it found one. Free molecules and solids were relaxed in rev-vdW-DF2 too, in cells and meshes of their own, and each method has one cutoff for them and the slab. Atoms count as bonded within 1.22 times the sum of their covalent radii plus 0.1 Å, and hollows of different stacking aren't told apart. Wavenumbers are with the slab held still, so by the reduced mass the stretch of a bond to one of its atoms is too low, by up to about half where that atom is much the lighter.", "search": "The learned potential PET-MAD relaxed 40 starts, which were made by docking it at random sites. It then tried 16 changes to the lowest. Another learned potential relaxed 96 more starts. DFT relaxed 2 of the proposed structures.", "known_errors": ["Against 9 binding energies of H, O and small molecules on Ru, Rh and Ir, derived from measurements, the mean absolute error was 0.33 eV (29% of the mean size) in rev-vdW-DF2, 0.49 (43%) in r²SCAN+rVV10, 0.33 (29%) in optB88-vdW and 0.29 (25%) in RPBE. In rev-vdW-DF2, all of them were too strong. RPBE's error is mostly that of NH₃ and two alkanes, which it binds too weakly or not at all. In rev-vdW-DF2, 7 differences between them of over 0.2 eV (0.61 on average) were 25% off, and 100% had the right sign. So rev-vdW-DF2 missed our pass mark (0.2 eV and 25%, with differences under 50% off and 85% right in sign). Trends between faces are barely tested. No measured case had a halogen, a precursor or a large ligand, or was on Mo or a compound.", "In all 26 whole reactions that were checked against tabulated enthalpies (of metal halides, carbonyls and RuO₄), all four methods put the way from the gaseous precursor to the film too far uphill, by a mean 1.6 to 1.9 eV a molecule (47% to 57% of the mean size). Their spread doesn't show this error, and how it's shared among the steps is unknown.", "A random 75 early fragments were searched again, about three times as hard and from another seed. In rev-vdW-DF2 that found a state over 0.1 eV lower (3% of a mean formation energy) in 6 of them, by at most 0.8 eV. The larger ones among them had had about 50 to 65 starts on PET-MAD, where later ones have 112."], "first_starts_that_became_something_else_on_PET-MAD": {"AlCl* + H*": 5, "AlH* + Cl*": 3}, "formation_energy_eV": {"reaction": "Al(solid) + HCl(g) → AlHCl*", "rev-vdW-DF2": -3.34, "r²SCAN+rVV10": -3.63, "optB88-vdW": -3.42, "RPBE": -2.91, "range": "0.72 eV, 22% of their mean size (0.29 eV without RPBE)", "signs": "agree"}, "in_rev-vdW-DF2": {"bonded": "Al to 2 Al and 2 Ru; H to 1 Ru", "bonds_to_the_slab_Å": {"Al1–Ru(s)": [2.42, 2.47], "Al1–Al(s)": [2.87, 2.87], "H3–Ru(s)": [1.67]}, "own_bonds_Å": {"Al1–Cl2": 2.1, "Al1–H3": 1.99}, "bader_charge_e": 0.7, "bader_charges_e": {"Al1": 1.83, "Cl2": -0.8, "H3": -0.33}, "work_function_eV": {"clean": 4.91, "with_it": 5.33}, "d_band_centre_of_the_bonded_atoms_when_clean_eV": -0.83, "largest_move_of_a_slab_atom_Å": 0.14, "wavenumbers_cm-1": "37 58 165 191 214 272 553 585 1758", "poses_and_their_eV_above_it_on_the_structures_mesh": [["Al to 2 Al and 2 Ru; H to 1 Ru", 0.0], ["Al to 2 Al and 2 Ru; H to 1 Ru", 0.78]], "structure_Å": "Al1 0.00 0.00 1.92; Cl2 0.13 0.18 4.01; H3 -1.14 -1.62 1.71; Al(s) -1.71 1.22 -0.03; Al(s) 1.72 -1.21 -0.03; Ru(s) -0.91 -1.29 0.09; Ru(s) 0.91 1.28 0.02"}, "run_times": ["a search for a fragment's poses with the learned potential PET-MAD (67 atoms): 194 s on 16 vCPUs (Intel Xeon).", "relaxations with a learned potential, and not DFT (67 atoms): 15 s on one shared H100.", "rev-vdW-DF2 relaxation of a slab, 3 runs (64 to 67 atoms): 22 to 99 s each on 16 vCPUs (AMD EPYC, Intel Xeon).", "rev-vdW-DF2 single point on a slab, with a search for lower electronic states, 3 runs (64 to 67 atoms): 40 to 566 s each on 16 vCPUs (AMD EPYC, Intel Xeon).", "r²SCAN+rVV10 single point on a slab, with a search for lower electronic states, 2 runs (64 to 67 atoms): 60 to 176 s each on 16 vCPUs (AMD EPYC, Intel Xeon).", "optB88-vdW single point on a slab, with a search for lower electronic states, 2 runs (64 to 67 atoms): 23 to 61 s each on 16 vCPUs (AMD EPYC, Intel Xeon).", "RPBE single point on a slab, with a search for lower electronic states, 2 runs (64 to 67 atoms): 22 to 34 s each on 16 vCPUs (Intel Xeon).", "rev-vdW-DF2 force constants of an adsorbate by finite differences in the DFT code (67 atoms): 287 s on 16 vCPUs (Intel Xeon)."]}